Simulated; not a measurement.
{"formula": "SrCaRuO4", "space_group": "I4mm", "property": "optical response and colour of a metal", "method": {"name": "r²SCAN", "program": "dft", "known_error": "In our tests on 21 metals, its reflectance near 633 nm missed the measured one by 4 percentage points in the median, but by 19 to 28 in copper, TiN and AuAl₂, and in an earlier test by 38 in VN."}, "notes": ["The spectrum is that of independent particles, without local fields or spin–orbit coupling. The free electrons' damping isn't calculated, but taken as 0.1 eV. The transitions between bands are smeared by 0.1 eV, and their lifetimes, which would smooth peaks and dips, are left out.", "A reflectance is a flat surface's at normal incidence, and the colour is that of its mirror reflection in daylight. They and ε are means over polarisations. The film is free-standing and has that mean ε, and the sunlight is AM1.5G. The sphere is far smaller than the wavelength, and a value for a range is a mean over photon energy. The dip is the lowest clear local minimum from 390 to 750 nm, and its place is only rough.", "These are the figures of the magnetic order that is given, and can change much with that order. The plasma energy and colour can be far off if the moments are false.", "The lowest plasmon is taken as the first energy at which ε₁ rises through zero with an ε₂ under 2, or under 5 if that zero is sharp. The strongest peak of energy loss can lie far higher.", "The remaining notes are on the crystal's structure and ground state.", "Without a U, r²SCAN can turn an insulating oxide or halide with moments into a metal.", "r²SCAN can give a metal moments that are too large, or that the real one lacks, and can choose the wrong order."], "caution": "The crystal's structure or ground state is in some doubt; see the notes after the results.", "values": {"unscreened_plasma_energy_of_free_electrons_eV": 2.51, "least_unscreened_plasma_energy_over_polarisations_eV": 0.62, "polarisation_of_plasmon_and_onset": "across c", "lowest_plasmon_eV": 1.34, "interband_onset_eV": null, "width_of_clear_window_above_plasmon_eV": 0.89, "reflectance_percent": {"450 nm": 18, "550 nm": 20, "633 nm": 13, "650 nm": 13}, "permittivity_at_633_nm": {"ε1": 4.7, "ε2": 0.17}, "dip_in_reflectance": {"wavelength_nm": 400, "reflectance_percent": 15}, "interband_ε2": {"0.5 eV": 0.97, "0.75 eV": 0.23, "1 eV": 0.11, "1.25 eV": 0.05, "1.5 eV": 0.03, "2 eV": 0.09, "3 eV": 2.3, "5 eV": 2.5}, "colour_CIELAB": {"L*": 50, "a*": -11, "b*": 0, "C*": 11}, "sunlight_absorbed_by_an_opaque_piece_percent": 73, "daylight_through_a_10_nm_film_percent": 82, "width_of_hyperbolic_range_eV": 0.9, "absorption_of_a_small_sphere_in_water_um2_per_um3": {"400 to 700 nm": 6.8, "700 to 1350 nm": 14}, "mean_interband_ε2_from_800_to_2500_nm": 0.19}, "structure": {"cell": {"a": 3.862, "c": 12.347}, "sites": [["Sr", "2a", 0, 0, 0], ["Ca", "2a", 0, 0, 0.2934], ["Ru", "2a", 0, 0, 0.6478], ["O", "2a", 0, 0, 0.479], ["O", "2a", 0, 0, 0.8098], ["O", "4b", 0, 0.5, 0.1516]], "relaxed_in": "r²SCAN", "starting_structure": "a calculated one from the Alexandria database"}, "ground_state": {"method": "r²SCAN", "program": "dft", "energy_above_hull_meV_per_atom": 61, "magnetic_order": "ferromagnetic", "kind_of_order_is_decided_in_this_method": false}, "notes_on_the_results": {"notes": ["The free electrons' plasma energy is 2.51 eV (3.0 across c and 0.6 along c). The plasmon is given for light polarised across c, where the crystal conducts best. With the transitions between bands, the lowest plasmon lies at 1.34 eV, where that polarisation's ε₁ rises through zero and ε₂, with the free electrons' part, is 0.43. By axis, the lowest plasmons are: 1.34 eV across c and 7.79 eV (a zero at 0.27 eV is too damped) along c.", "Up to 8 eV, the mean ε₂ of the transitions between bands has local peaks of 3.2 at 2.6 eV, 3.2 at 4.2 eV and 6.4 at 6.8 eV. For light polarised across c, the ε₂ of the transitions between bands is already over 1 at 0.3 eV, the lowest energy that is looked at, so no onset is given. But it falls under 1 higher up. Counting only energies below 5 eV, it stays there longest from 0.52 eV, and that stretch ends at 2.23 eV. It stays under 1 from the plasmon up to 2.23 eV, which is a clear window of 0.89 eV.", "At 633 nm, depending on the polarisation, it reflects 11% across c and 19% along c, a contrast of 8 points.", "Between 0.5 and 5 eV, a small sphere of it in water absorbs with its most prominent peak at 1.06 eV, where its cross-section for each volume is 88 μm² per μm³ and ε is −3.5 + 0.86i for the polarisation that absorbs most. The sphere's plasmon needs ε₁ near −3.5 and a small ε₂.", "From 0.39 eV to 1.29 eV the crystal is hyperbolic: ε₁ is negative for one polarisation and positive for another, and in both larger in size than ε₂. The loss matters least at 0.80 eV, where ε is −10 + 2.0i across c and 4.6 + 0.28i along c. Its lower end is set by the positive ε₁, and just beyond it ε is 1.9 + 2.1i along c. Its upper end is set by the negative ε₁, and just beyond it ε is −0.42 + 0.47i across c.", "The remaining notes are on the crystal's structure and ground state.", "The magnetic order is undecided, since the lowest states are too close to rank with confidence.", "The Ru ions lie on a symmetry axis and, by a rough count from the net moment, may have their d level partly filled, and no run started from a Jahn–Teller distortion that alternates from ion to ion. So r²SCAN could have missed a gap that needs such a distortion, or an order of the orbitals or charges.", "The ground state leaves out spin–orbit coupling, which is strong on Ru, and can change or remove the moments, and with them the order and any gap."]}, "run_times": {"this_property": ["r²SCAN single point with independent-particle optics (7 atoms, 1,600 k-points, 76 bands, k·p interpolation between the k-points, spin-polarised): 47 s on 16 vCPUs (AMD EPYC)."]}}